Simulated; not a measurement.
{"formula": "La6Mg23C", "space_group": "Fm-3m", "property": "surface energy and work function", "of": {"face": "(1 0 0)", "terminations": ["4 Mg, with 4 Mg at 0.76 Å and La at 0.92 Å beneath it as cut", "La4Mg3C, with 4 Mg at 1.76 Å beneath it as cut"]}, "method": {"name": "r²SCAN on a slab", "program": "dft", "known_error": "In our r²SCAN tests, work functions were 0.2 eV too low on average and up to 0.7 (37 faces of 16 crystals), and five elements' mean surface energies within 21% of measurement; compounds' are untested."}, "notes": ["The surface stress is rough: in our test on one face of a metal, it went from 0.8 to 1.9 N/m with the mesh and the thickness.", "The cut breaks 18.9 La–Mg (3.56 to 3.77 Å), 11.3 Mg–Mg (2.97 to 3.19 Å), 3.8 La–La (3.79 Å) and 0.9 La–C (2.68 Å) bonds per nm², besides 3.8 Mg–Mg (3.51 Å) contacts, for the two new faces together.", "The slab's two sides differ, so its energy and stress are their means, and any pair of numbers is in the order of the terminations.", "The slab is bare and stoichiometric. A learned potential (PET-OMat) chose its cut and starting positions, from which r²SCAN relaxed it, with its middle held. A reconstruction may have been missed, and no other thickness was tried."], "structure": {"cell": {"a": 14.542}, "sites": [["La", "24e", 0.3156, 0, 0], ["Mg", "4a", 0, 0, 0], ["Mg", "24d", 0, 0.25, 0.25], ["Mg", "32f", 0.1207, 0.1207, 0.1207], ["Mg", "32f", 0.3269, 0.3269, 0.3269], ["C", "4b", 0.5, 0.5, 0.5]], "relaxed_in": "r²SCAN", "starting_structure": "a measured one from the Crystallography Open Database", "slab": {"atoms": 60, "thickness_A": 14.5, "surface_cell": {"a": 10.28, "b": 10.28, "gamma": 90.0}}}, "values": {"mean_surface_energy_J_per_m2": 0.84, "work_function_eV": [3.44, 2.95], "mean_tensile_surface_stress_averaged_over_directions_N_per_m": 0.5, "outer_atoms_move_out_from_slab_middle_A": [{"Mg": -0.28}, {"La": -0.09, "Mg": 0.12, "C": -0.34}]}, "ground_state": {"method": "r²SCAN", "program": "dft", "energy_above_hull_meV_per_atom": 0, "magnetic_order": "none"}, "run_times": {"this_property": ["The learned potential PET-OMat, first guess at the structure, which DFT may not use (30 atoms): 13 s on 4 vCPUs (AMD EPYC).", "The learned potential PET-OMat, screening and relaxations of candidate slabs, 4 runs: from 37 s (at most 112 atoms, 1 face) to 2.3 min (at most 200 atoms, 3 faces) on 16 vCPUs, summing to 5.5 min.", "r²SCAN relaxation in a fixed cell, 4 runs (60 atoms, cell with vacuum, 5 steps): from 65 s (16 k-points) to 2.5 min (12 k-points) on 16 vCPUs (AMD EPYC), summing to 6.1 min.", "r²SCAN single point, 7 runs: from 57 s (30 atoms, 288 k-points) to 2.1 min (60 atoms, 24 k-points, cell with vacuum) on 16 vCPUs (AMD EPYC), summing to 10 min.", "Together these used 5.8 vCPU-hours.", "These runs were for 4 cuts of its faces together."]}}